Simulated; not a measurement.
{"formula": "PuOs2", "space_group": "P6_3/mmc", "property": "electric field gradients and quadrupole couplings", "method": {"name": "r²SCAN", "program": "dft", "known_error": "These runs use the DFT code's usual PAW data, as the ground state did."}, "notes": ["The gradients are for atoms at rest. Vzz is the tensor's principal value of largest size. A coupling is the size of eQVzz/h, for the isotope's tabulated quadrupole moment Q (Stone, IAEA, INDC(NDS)-0833, 2021). A site's number counts its element's sites in the structure's order.", "Spin–orbit coupling is left out, which can move the gradients at and beside Pu and Os. In our tests it moved some heavy elements' by next to nothing, and Bi's in Bi₂Se₃ by over half.", "The gradients are those of the magnetic state, whose order, uneven filling of the orbitals or slight distortion can give a site a gradient or an asymmetry that the structure's symmetry forbids. Where it makes a site's atoms differ, the largest is given. An NQR line leaves out the hyperfine field of that order, which would split it.", "The remaining notes are on the crystal's structure and ground state.", "A partly filled 5f shell has several states in r²SCAN, and a calculation can end in one that is up to 0.1 eV per atom above the lowest, with another gap and another ranking of the magnetic orders. In our tests, r²SCAN's volumes for metals with moments on plutonium ran from 6% too small to 10% too large.", "The ground state's moments on plutonium are the spins alone, without the orbital moments that spin–orbit coupling brings. The real moments on plutonium, and their order, may be quite different, and in many such metals they vanish.", "DFT can miss strong correlation in the 5f bands of plutonium, so the real states at the Fermi level may be quite different.", "r²SCAN can give a metal moments that are too large, or that the real one lacks, and can choose the wrong order."], "structure": {"cell": {"a": 5.329, "c": 8.773}, "sites": [["Pu", "4f", "1/3", "2/3", 0.0688], ["Os", "2a", 0, 0, 0], ["Os", "6h", 0.8295, 0.659, 0.25]], "relaxed_in": "r²SCAN", "starting_structure": "a calculated one from the Materials Project"}, "values": {"sites": {"Pu": {"Vzz_1e21_V_per_m2": null}, "Os1": {"Vzz_1e21_V_per_m2": -21.4, "asymmetry": 0.0, "Vzz_axis": "along c", "isotope": "189Os", "quadrupole_coupling_size_MHz": 445, "highest_NQR_line_MHz": 222}, "Os2": {"Vzz_1e21_V_per_m2": -22.9, "asymmetry": 0.01, "Vzz_axis": "at right angles to c", "isotope": "189Os", "quadrupole_coupling_size_MHz": 476, "highest_NQR_line_MHz": 238}}}, "ground_state": {"method": "r²SCAN", "program": "dft", "energy_above_hull_meV_per_atom": 0, "magnetic_order": "ferrimagnetic"}, "notes_on_the_results": {"notes": ["In 10²¹ V/m², Vzz comes out as +9.59 (asymmetry 0.00) at Pu. That isn't given as a value, since the f shell may be partly filled, and this calculation can't be relied on for which of its orbitals are filled.", "By Löwdin's projections in the DFT code, Os1's d orbitals hold 6.86 electrons, and dxy + dx²−y² − (dxz + dyz)/2 − dz² is +0.20, with z along the axis of Vzz; Os2's d orbitals hold 6.84 electrons, and dxy + dx²−y² − (dxz + dyz)/2 − dz² is +0.16, with z along the axis of Vzz. These counts move charge from anions to cations, so they compare only between sites with like neighbours, and to about 0.03 electron. A positive imbalance makes Vzz more positive, but uneven p orbitals, which aren't counted, often outweigh it.", "We haven't compared a gradient at Os1 and Os2 with measurement, so the known error doesn't cover it."]}, "run_times": {"this_property": ["r²SCAN single point with electric field gradients (12 atoms, 1,152 k-points, spin-polarised): 4.3 min on 4 vCPUs (Intel Xeon).", "r²SCAN single point with electric field gradients on a coarser k-mesh as a check (12 atoms, 600 k-points, spin-polarised): 1.9 min on 4 vCPUs (Intel Xeon).", "r²SCAN single point (12 atoms, 600 k-points, spin-polarised): 57 s on 16 vCPUs (AMD EPYC).", "Together these used 40 vCPU-minutes."]}}